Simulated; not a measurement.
{"formula": "La3CoO6", "space_group": "Cmc2_1", "property": "electronic permittivity and Born charges", "method": {"name": "HSE06 perturbation theory, with the ions held, on the structure from r²SCAN+U (U = 2.3 eV on Co), in its magnetic order", "program": "dft", "known_error": "In our tests of HSE06 on 15 magnetic insulators, beside four in which it gave no value or didn't finish, the electronic permittivity was typically 6% from the measured one, and no crystal's mean error was much over 10%, except in two compounds of Eu, whose values were 20 and 51% too high."}, "notes": ["The indices and the reflectance, at normal incidence, hold well below the gap and above the vibrations, and the polarisability is by Clausius and Mossotti's relation. A single permittivity is a mean over directions, and the single index and the reflectance follow from the mean electronic permittivity. The principal indices are listed lowest first, and the birefringence is their spread.", "Tensors have x along a and y in the plane of a and b, and a Born tensor is that of the atom at its site's listed position, with a row for each direction of the field. An element's sites are numbered in the structure's order.", "The structure's stability wasn't tested in HSE06.", "The remaining notes are on the crystal's structure and ground state.", "In our tests on oxides, the gap in r²SCAN with a U missed measured ones by 0.5 eV on average, and was about as often too wide as too narrow.", "r²SCAN+U can choose the wrong magnetic order, or give one to a crystal that really has none."], "values": {"electronic_permittivity": 4.14, "refractive_index": 2.04, "principal_refractive_indices": [1.986, 2.034, 2.084], "birefringence": 0.097, "reflectance_below_the_gap": 0.116, "electronic_polarisability_Å3_per_formula_unit": 19.3, "electronic_permittivity_tensor": [[3.95, 0, 0], [0, 4.14, 0], [0, 0, 4.34]], "born_charges_e": [{"site": "La1", "mean": 4.03, "tensor": [[3.75, 0, 0], [0, 4.13, -0.28], [0, -0.05, 4.22]]}, {"site": "La2", "mean": 4.14, "tensor": [[4.17, 0.46, 0.43], [0.28, 4.06, 0.03], [0.2, -0.18, 4.2]]}, {"site": "Co", "mean": 2.73, "tensor": [[1.93, 0, 0], [0, 2.75, 0.24], [0, 0.32, 3.51]]}, {"site": "O1", "mean": -2.56, "tensor": [[-1.97, 0, 0], [0, -1.99, -0.3], [0, -0.21, -3.72]]}, {"site": "O2", "mean": -2.28, "tensor": [[-1.96, 0, 0], [0, -2.86, -0.34], [0, -0.31, -2.03]]}, {"site": "O3", "mean": -2.44, "tensor": [[-2.35, 0.38, 0.01], [0.5, -2.63, -0.17], [0.01, -0.18, -2.34]]}, {"site": "O4", "mean": -2.66, "tensor": [[-2.69, -0.13, -0.16], [-0.12, -2.44, -0.18], [-0.09, -0.23, -2.86]]}]}, "structure": {"cell": {"a": 9.418, "b": 11.808, "c": 5.691}, "sites": [["La", "4a", 0, 0.1055, 0], ["La", "8b", 0.1972, 0.3898, 0.0411], ["Co", "4a", 0, 0.3144, 0.5754], ["O", "4a", 0, 0.2847, 0.2601], ["O", "4a", 0, 0.4524, 0.7223], ["O", "8b", 0.1514, 0.2403, 0.7472], ["O", "8b", 0.1593, 0.012, 0.2746]], "relaxed_in": "r²SCAN+U (U = 2.3 eV on Co)", "starting_structure": "a calculated one from the Open Quantum Materials Database"}, "ground_state": {"method": "r²SCAN+U", "program": "dft", "energy_above_hull_meV_per_atom": 9, "magnetic_order": "ferromagnetic"}, "run_times": {"this_property": ["HSE06 single point (20 atoms, 3×3×3 k-mesh, spin-polarised): 5.3 min on 16 vCPUs (Intel Xeon).", "HSE06 DFPT permittivity and Born charges with their ground state (20 atoms, 3×3×3 k-mesh, further k-points of its own for the field's response, spin-polarised): 7.9 min on 32 vCPUs (Intel Xeon).", "Together these used 5.6 vCPU-hours."]}}